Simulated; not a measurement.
{"formula": "Ga4NbO8", "space_group": "C2/m", "property": "surface energy and band edges", "of": {"face": "(0 1 0)", "termination": "Ga4NbO8, with Ga4NbO8 at 1.50 Å beneath it as cut"}, "method": {"name": "r²SCAN on a slab", "program": "dft", "known_error": "Magnets with a gap are untested, and on ten faces of other crystals ionisation energies were on average 0.8 eV too low in r²SCAN and 0.4 eV off in HSE06, and up to 1.7 and 1.1 too low."}, "notes": ["The slab was started in the crystal's magnetic order, and no other was tried at the face.", "The band edges are the crystal's own, and leave out the face's states in the gap.", "The cut breaks 12.1 Ga–O (1.83 to 2.05 Å) and 4.0 Nb–O (2.10 Å) bonds per nm², for the two new faces together.", "The slab's atoms weren't shaken in DFT, so any distortion that orders the orbitals at the face may have been missed. In our tests with a U on six faces whose ions have a choice of orbitals, shaking lowered two surface energies, by 12 and 23%.", "The slab is bare and stoichiometric. A learned potential (PET-OMat) chose its cut and starting positions, from which r²SCAN relaxed it, with its middle held. A reconstruction may have been missed.", "The remaining notes are on the crystal's structure and ground state.", "r²SCAN can choose the wrong magnetic order, or give one to a crystal that really has none."], "caution": "Some of these results are doubtful; see the notes after them.", "structure": {"cell": {"a": 12.413, "b": 3.01, "c": 9.788, "beta": 125.24}, "sites": [["Ga", "4i", 0.2364, 0, 0.6282], ["Ga", "4i", 0.4603, 0, 0.2903], ["Nb", "2a", 0, 0, 0], ["O", "4i", 0.1057, 0, 0.6777], ["O", "4i", 0.1705, 0, 0.2242], ["O", "4i", 0.3551, 0, 0.5445], ["O", "4i", 0.4372, 0, 0.0889]], "relaxed_in": "r²SCAN", "starting_structure": "a calculated one, made by putting other elements into a structure from the Materials Project or the Crystallography Open Database and relaxing it with the learned potential PET-OMat", "slab": {"atoms": 286, "thickness_A": 16.6, "surface_cell": {"a": 10.47, "b": 19.58, "gamma": 104.5}}}, "values": {"surface_energy_J_per_m2": 1.24, "ionisation_energy_eV": 4.52, "electron_affinity_eV": 4.19, "empty_surface_states_below_conduction_bottom_eV": 0.44, "tensile_surface_stress_averaged_over_directions_N_per_m": 2.2, "outer_atoms_move_out_from_slab_middle_A": {"O": {"least": -0.09, "greatest": 0.12}, "Ga": {"least": -0.28, "greatest": 0.18}, "Nb": -0.43}}, "ground_state": {"method": "r²SCAN", "program": "dft", "energy_above_hull_meV_per_atom": 32, "magnetic_order": "antiferromagnetic"}, "notes_on_the_results": {"notes": ["The surface energy isn't converged with thickness, or else the two slabs' spins or orbitals are in different states: a thinner slab gives 1.35 J/m².", "The whole of the slab's own gap lies at least 0.1 eV under the crystal's gap. In a thick crystal, charge would pass between the face and the inside and bend the bands, so the ionisation energy and the affinity may be too low by about as much.", "HSE06 wasn't run on this slab, and so gives no band edges, but it gives the crystal a gap of 1.47 eV.", "Another cut of this face gives 1.31 J/m².", "The remaining notes are on the crystal's structure and ground state.", "In r²SCAN, a gap as narrow as this crystal's is often half the real one, or less."]}, "run_times": {"this_property": ["The learned potential PET-OMat, first guess at the structure, which DFT may not use (26 atoms): 15 s on 4 vCPUs (AMD EPYC).", "The learned potential PET-OMat, screening and relaxations of candidate slabs, 5 runs: from 11 s (at most 96 atoms) to 8.6 min (at most 200 atoms, 7 faces) on 16 vCPUs (AMD EPYC), summing to 19 min.", "r²SCAN relaxation in a fixed cell, 4 runs (spin-polarised, cell with vacuum): from 85 s (52 atoms, 12 k-points, 5 steps) to 10 min (130 atoms, 24 k-points, 8 steps) on 16 vCPUs, summing to 18 min.", "r²SCAN single point, 2 runs (spin-polarised): 7 s (26 atoms, 756 k-points) and 11 s (78 atoms, 54 k-points, cell with vacuum) on one H100 GPU.", "r²SCAN single point (130 atoms, 54 k-points, spin-polarised, cell with vacuum): 8.3 min on 32 vCPUs (AMD EPYC).", "r²SCAN single point, 3 runs (spin-polarised): from 50 s (26 atoms, 120 k-points) to 99 s (78 atoms, 8 k-points, cell with vacuum) on 16 vCPUs, summing to 3.5 min.", "r²SCAN single point with band energies, 2 runs (spin-polarised, cell with vacuum): 16 min (130 atoms, 54 k-points, bands at 17 k-points) and 32 min (286 atoms, 6 k-points, bands at 10 k-points) on 16 vCPUs (Intel Xeon).", "r²SCAN single point with band energies (286 atoms, 18 k-points, bands at 10 k-points, spin-polarised, cell with vacuum): 25 min on 32 vCPUs (Intel Xeon).", "HSE06 single point with band energies (26 atoms, 24 k-points, bands at 2 k-points, spin-polarised): 2.1 min on 16 vCPUs (Intel Xeon).", "r²SCAN single point with band energies (26 atoms, 24 k-points, bands at 1 k-point, spin-polarised): 29 s on 4 vCPUs (Intel Xeon Platinum 8488C).", "r²SCAN single point with band energies (26 atoms, 75 k-points, bands at 1 k-point, spin-polarised): 17 s on 16 vCPUs (AMD EPYC).", "HSE06 single point (78 atoms, 8 k-points, spin-polarised, cell with vacuum): 3.7 h on 32 vCPUs (AMD EPYC).", "r²SCAN relaxation in a fixed cell, 7 runs (spin-polarised, cell with vacuum): from 3.6 min (78 atoms, 12 k-points, 6 steps) to 27 min (182 atoms, 6 k-points, 16 steps) on 16 vCPUs (Intel Xeon), summing to 1.8 h.", "r²SCAN relaxation in a fixed cell, 3 runs (286 atoms, spin-polarised, cell with vacuum): from 18 min (6 k-points, 9 steps) to 32 min (8 k-points, 10 steps) on 32 vCPUs (Intel Xeon), summing to 68 min.", "r²SCAN single point, 7 runs (spin-polarised): from 72 s (26 atoms, 138 k-points) to 20 min (286 atoms, 6 k-points, cell with vacuum) on 16 vCPUs (Intel Xeon), summing to 63 min.", "r²SCAN single point (26 atoms, 693 k-points, spin-polarised): 6 s on one H100 GPU.", "r²SCAN single point (286 atoms, 18 k-points, spin-polarised, cell with vacuum): 13 min on 32 vCPUs (AMD EPYC).", "HSE06 single point (52 atoms, 12 k-points, spin-polarised, cell with vacuum): 13 min on 16 vCPUs (Intel Xeon).", "Together these used 252 vCPU-hours and 24 s of an H100.", "These runs were for 4 cuts of its faces together."]}}